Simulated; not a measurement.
{"formula": "Zr2Ru6B", "space_group": "Fm-3m", "property": "Bader charges", "method": {"name": "r²SCAN, with Bader's analysis of the density", "program": "our DFT code", "known_error": "In our tests on over 100 crystals, our DFT code's and VASP's mean charges of an element differed by 0.01 e in the median, and by about 0.3 e at most, in perchlorates, where our DFT code's match a calculation with all the electrons."}, "notes": ["A Bader charge is not an oxidation state: in a salt it's usually smaller, and in an alloy it also counts how the atoms share the space.", "Our own script averages the atoms' charges, and gives any maximum of the density on a bond between two like atoms of a non-metal or metalloid to those atoms.", "Electrons between the atoms, as in an electride, count as an atom's unless the density has a maximum there."], "structure": {"cell": {"a": 8.024}, "sites": [["Zr", "8c", 0.25, 0.25, 0.25], ["Ru", "24e", 0.2615, 0, 0], ["B", "4a", 0, 0, 0]], "relaxed_in": "r²SCAN", "starting_structure": "a calculated one from the Alexandria database"}, "values": {"mean_charges_e": {"Zr": 1.67, "Ru": -0.52, "B": -0.23}, "mean_basin_volumes_Å3": {"Zr": 12.2, "Ru": 16.3, "B": 6.7}}, "ground_state": {"method": "r²SCAN", "program": "our DFT code", "energy_above_hull_meV_per_atom": 66, "magnetic_order": "none"}, "run_times": {"this_property": ["Our DFT code, r²SCAN single point with Bader charges (9 atoms, 9×9×9 k-mesh): 23 s on 4 vCPUs (AMD EPYC)."]}}